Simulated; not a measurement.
{"formula": "ScAuGe", "space_group": "P-62m", "property": "Mössbauer parameters", "of": {"nucleus": "197Au"}, "method": {"name": "r²SCAN", "program": "dft", "known_error": "Those of linear gold(I) were 11 to 38% too small, and those of square-planar gold(III) up to 1.9 mm/s off, most of all where the measured one is near zero."}, "notes": ["Spin–orbit coupling is left out, which can move the gradients at and beside Au. In our tests it moved some heavy elements' by next to nothing, and Bi's in Bi₂Se₃ by over half."], "caution": "The crystal's structure or ground state is in some doubt; see the notes after the results.", "structure": {"cell": {"a": 6.903, "c": 3.977}, "sites": [["Sc", "3f", 0.4109, 0, 0], ["Au", "3g", 0.7341, 0, 0.5], ["Ge", "1a", 0, 0, 0], ["Ge", "2d", "1/3", "2/3", 0.5]], "relaxed_in": "r²SCAN", "starting_structure": "a calculated one from the Open Quantum Materials Database"}, "values": {"sites": {"Au": {"isomer_shift_mm_per_s": null, "quadrupole_splitting_mm_per_s": -1.07, "Vzz_1e21_V_per_m2": -9.28, "asymmetry": 0.73, "Vzz_axis": "at right angles to c"}}}, "ground_state": {"method": "r²SCAN", "program": "dft", "energy_above_hull_meV_per_atom": 17, "magnetic_order": "none"}, "notes_on_the_results": {"notes": ["The parameters are for atoms at rest. Velocities are for the γ ray of 77.3 keV. The splitting has the sign of eQVzz, for the ground level's tabulated quadrupole moment Q of +547 mb (Stone, IAEA, INDC(NDS)-0833, 2021).", "At Au the isomer shift comes out as +2.18 mm/s.", "By Löwdin's projections in the DFT code, Au's d orbitals hold 9.59 electrons, and dxy + dx²−y² − (dxz + dyz)/2 − dz² is 0.00, with z along the axis of Vzz. These counts move charge from anions to cations, so they compare only between sites with like neighbours, and to about 0.03 electron. A positive imbalance makes Vzz more positive, but uneven p orbitals, which aren't counted, often outweigh it.", "The isomer shift is against a source in Pt, from the density at the nucleus by a straight line that is fitted to the measured shifts of 12 sites. It misses those by nearly a fifth of their range, so the shift isn't given as a value.", "The remaining notes are on the crystal's structure and ground state.", "The crystal lies 17 meV per atom above another structure of this formula, a measured one (COD 1510169) in space group P6_3mc."]}, "run_times": {"this_property": ["r²SCAN single point with electric field gradients (9 atoms, 3,024 k-points): 3.8 min on 4 vCPUs (Intel Xeon).", "r²SCAN single point with electric field gradients on a coarser k-mesh as a check (9 atoms, 1,296 k-points): 2.9 min on 4 vCPUs (Intel Xeon).", "r²SCAN single point (9 atoms, 637 k-points): 38 s on 4 vCPUs (Intel Xeon).", "Together these used 29 vCPU-minutes."]}}